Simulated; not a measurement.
{"title": "On bare monoclinic HfO₂(-111), one Hf atom takes 2 HCOO", "sort": "removal by an acid", "process": "A model of a step in thermal atomic layer etching. Materials and reagents are varied systematically, so this pair needn't be a known or workable etch.", "surface": "bare monoclinic HfO₂(-111). The reacting atom is one of the top Hf atoms, chosen for its low coordination. It starts with 6 O as neighbours.", "notation": "Each energy is that of its equation's right side less the left, so it's negative where energy is released. What isn't in square brackets is a gas.", "series": [{"series": "On oxides, a metal atom takes 2 HCOO", "what_changes": "the surface", "here": "bare monoclinic HfO₂(-111)"}, {"series": "On bare monoclinic HfO₂(-111), one Hf atom takes 2 of an anionic ligand", "what_changes": "the ligand", "here": "HCOO"}, {"series": "On bare monoclinic HfO₂(-111), one Hf atom takes one HCOO after another", "what_changes": "their number", "here": 2}], "method": {"slab": "The slab was cut from the bulk crystal, with 3 trilayers, of which the lowest is held. Its back is bare and relaxed. For this record DFT relaxed all but the 36 held atoms of the slab's 108 (Hf₃₆O₇₂), in a periodic cell of 11.87 by 12.09 Å at 114° (1.31 nm²) that is 27.5 Å high.", "dft": "Plane-wave PAW DFT in our DFT code, with a cutoff of 570 eV (around which the plane waves fade out), the Γ point alone, Gaussian smearing of 0.02 eV and a dipole correction. Each gas is one molecule in a box, at the same cutoff. Structures were converged on r²SCAN+rVV10's own forces, to 0.03 eV/Å unless a doubt says otherwise, by our optimiser, in which a learned potential only chooses the next point. Each energy is then a single point with a search for lower electronic states, magnetic ones included. The values in HSE06-D3(BJ), rev-vdW-DF2, RPBE and ωB97M-V are such single points on r²SCAN+rVV10's structures, and not those methods' own minima or saddles. RPBE has no dispersion term, so can put a state that dispersion binds, as it does a large adsorbed molecule, far too high.", "search": "Each changed surface was searched with the potential PET-MAD-S 1.6, learned from r²SCAN without spin, with D3(BJ) added, in 432 relaxations from random starts, short hot dynamics, ligands placed anew, hops of anions and hops of protons. Only forms in which every ligand is whole and bonded to the reacting atom, and no other metal atom has moved by over 1.6 Å, were counted. Those counts include a deeper search, from new starts and with more moves of anions, for the surface with 1 HCOO on its Hf atom and 1 H on its O atoms and the surface with 2 HCOO on its Hf atom and 2 H on its O atoms. For the surface with 2 HCOO on its Hf atom and 2 H on its O atoms, DFT also relaxed a form that was found from another start, or on the matching slab of Zr. Molecules' shapes and spins were searched with the learned potential OrbMol-v2. DFT relaxed the lowest one or few of each, and its own lowest is given. A lower form may exist."}, "known_errors": ["This sort missed our check against whether acetylacetone etches oxide powders continuously, a little or not at all, which tests only an order. Over 9 cases, the energy of an atom's whole removal from one flat face in r²SCAN+rVV10 put 7 of 20 like pairs (35%) in the measured order, where the mark was 75% and chance gives 50%. So these energies alone don't tell which oxides an acid etches. No other acid was tested. Split afterwards, 4 of 6 pairs of one valence were right, but only 3 of the other 14. The likely reason is that these energies lack the entropy of the gas that is used up, and so favour a metal that takes more ligands.", "A search with twice the effort and another seed led DFT to a form of one of the changed surfaces over 0.1 eV lower in 11 of 46 repeated cases (by up to 1.33 eV). Those repeats were made without any deeper search. On halides, slabs with 1.5 to 2.1 times the atoms changed 12 cases' energies by 0.076 eV on average (2.1% of their mean size), and by at most 0.22. VASP, on the same structures and where it found the same total moments, changed 26 cases' energies by 0.035 eV on average (1.3% of their mean size), and by at most 0.18. A finer k-mesh changed 24 cases' energies by 0.007 eV on average (0.2% of their mean size), and by at most 0.08.", "With two or more ligands on the atom, one search alone can miss a far lower form. ", "Molecules and crystals passed our check of the changes between like cases, against measured or tabulated enthalpies, which include the vibrations that these energies lack. r²SCAN+rVV10's mean errors, with their shares of the enthalpies' mean size, were 0.17 eV (5%) for 19 sublimations of halides, 0.10 eV (9%) for 13 gaseous dimers and adducts, 0.31 eV (33%) for 9 gas reactions that each exchange two to four F for Cl (half of it from InF₃ alone) and 0.33 eV (35%) for 4 reactions that form gaseous acetylacetonates. In the first two groups its values mostly lie above the enthalpies. On r²SCAN+rVV10's structures the four shares were 4, 8, 50 and 52% in HSE06-D3(BJ); 11, 10, 39 and 46% in rev-vdW-DF2; 43, 42, 41 and 53% in RPBE; 4, 5, 35 and 24% in ωB97M-V.", "Energies are electronic ones, extrapolated to no smearing, with no zero-point, thermal or entropy terms and no spin–orbit coupling. They hold for this slab and coverage, and the slab's size wasn't varied for this case.", "These are differences between minima. No barrier was calculated, nor any decomposition of the ligands, and each gas is the one written molecule, though some would condense or form larger ones."], "values": [{"quantity": "energy to take up the last ligand from its acid", "definition": "[the surface with 1 HCOO on its Hf atom and 1 H on its O atoms] + HCOOH → [the surface with 2 HCOO on its Hf atom and 2 H on its O atoms]", "eV": {"r²SCAN+rVV10": -2.04, "HSE06-D3(BJ)": -1.84, "rev-vdW-DF2": -1.65, "RPBE": -0.51, "ωB97M-V": -2.14}, "agreement": "The 4 methods with dispersion agree on the sign, and span 0.49 eV, or 24% of r²SCAN+rVV10's value. RPBE, without dispersion, has the same sign as r²SCAN+rVV10."}], "notes": ["In the search for the surface with 2 HCOO on its Hf atom and 2 H on its O atoms, the learned potential met a form 0.85 eV below the given one, in which a ligand was no longer bonded to the reacting atom, and which DFT didn't calculate. That form was passed over, so the state may be metastable.", "With 2 HCOO, 1 of the surface's own O has changed site. That state's energy includes this, on which the methods can differ much."], "states": {"about": "All of these are r²SCAN+rVV10's, unless a key names another method. An atom's number is its place in the cell, and a bonded neighbour is any atom within about 1.3 times the sum of the covalent radii. A slab's gap and edges are those of the whole thin slab at its k-points, surface states and underside included, so they aren't the material's own. The dipole is the whole cell's, and is positive where its positive end is on top. Numbers differ from state to state. Positions are those of the reacting atom, its ligands and their bonded neighbours, or of the atoms around a vacancy, with the vacuum along +z.", "each": [{"state": "the starting surface", "formula": "Hf₃₆O₇₂", "bonded_neighbours_Å": {"Hf99": "O106 1.97, O75 1.99, O96 2.11, O78 2.24, O102 2.26, O105 2.26"}, "bonds_that_tie_it_to_the_surface_Å": {"Hf99": [1.97, 1.99, 2.11, 2.24, 2.26, 2.26]}, "bader_charges_e": {"Hf99": 2.69}, "gap_eV": {"r²SCAN+rVV10": 4.56, "HSE06-D3(BJ)": 5.67}, "band_edges_from_the_vacuum_eV": {"r²SCAN+rVV10": {"highest_filled": -6.86, "lowest_empty": -2.3}, "HSE06-D3(BJ)": {"highest_filled": -7.54, "lowest_empty": -1.87}}, "dipole_e_Å": 0.0, "positions_Å": "O75 -0.26 2.71 12.28; O78 -3.05 3.57 12.62; O96 0.09 5.15 13.83; Hf99 -1.19 3.47 13.87; O102 -2.40 1.60 14.22; O105 -2.34 5.36 14.33; O106 0.33 2.60 14.77"}, {"state": "the surface with 1 HCOO on its Hf atom and 1 H on its O atoms", "formula": "Hf₃₆CH₂O₇₄", "other_starts_relaxed_by_dft_lie_higher_by_eV": [0.2], "bonded_neighbours_Å": {"Hf99": "O75 2.08, O96 2.10, O78 2.13, O106 2.17, O109 2.20, O105 2.20, O102 2.25", "H113": "O106 0.96"}, "bonds_that_tie_it_to_the_surface_Å": {"Hf99": [2.08, 2.1, 2.13, 2.17, 2.2, 2.25]}, "ligands'_bonds_to_metal_atoms_Å": ["HCOO: O109–Hf99 2.20, O111–Hf89 2.18"], "rise_from_its_starting_place_Å": 0.05, "bader_charges_e": {"Hf99": 2.77, "O109": -1.27, "O111": -1.29, "sum over the ligands": -0.75}, "gap_eV": {"r²SCAN+rVV10": 4.54, "HSE06-D3(BJ)": 5.68}, "dipole_e_Å": 0.31}, {"state": "the surface with 2 HCOO on its Hf atom and 2 H on its O atoms", "formula": "Hf₃₆C₂H₄O₇₆", "other_starts_relaxed_by_dft_lie_higher_by_eV": [0.21, 0.21, 0.3, 0.35], "bonded_neighbours_Å": {"Hf99": "O75 2.07, O96 2.08, O78 2.09, O105 2.19, O113 2.19, O102 2.21, O115 2.35", "H109": "O108 0.96", "H110": "O106 0.96"}, "bonds_that_tie_it_to_the_surface_Å": {"Hf99": [2.07, 2.08, 2.09, 2.19, 2.21]}, "ligands'_bonds_to_metal_atoms_Å": ["HCOO: O111–Hf89 2.23, O113–Hf99 2.19", "HCOO: O115–Hf82 2.25, O115–Hf99 2.35, O117–Hf88 2.33"], "rise_from_its_starting_place_Å": 0.0, "bader_charges_e": {"Hf99": 2.75, "O111": -1.3, "O113": -1.26, "O115": -1.31, "O117": -1.26, "sum over the ligands": -1.52}, "gap_eV": {"r²SCAN+rVV10": 4.14, "HSE06-D3(BJ)": 5.31}, "band_edges_from_the_vacuum_eV": {"r²SCAN+rVV10": {"highest_filled": -5.96, "lowest_empty": -1.83}, "HSE06-D3(BJ)": {"highest_filled": -6.62, "lowest_empty": -1.31}}, "dipole_e_Å": 0.65, "positions_Å": "O75 -0.22 2.65 12.38; O78 -2.99 3.60 12.63; Hf82 1.56 1.71 13.16; Hf88 2.03 5.69 13.55; Hf89 -4.22 2.01 13.46; O96 0.02 5.16 13.81; Hf99 -1.31 3.57 13.87; O102 -2.19 1.55 14.04; O105 -2.40 5.43 14.24; O106 2.76 7.11 15.00; O108 -5.28 6.24 14.88; H109 -5.53 5.49 15.43; H110 2.59 7.02 15.94; O111 -4.01 2.84 15.51; C112 -3.06 3.09 16.30; O113 -1.88 3.40 15.98; H114 -3.28 3.05 17.38; O115 0.62 2.74 14.93; C116 1.27 3.45 15.79; O117 1.91 4.48 15.54; H118 1.23 3.10 16.82"}, {"state": "HCOOH", "formula": "CH₂O₂", "bonded_neighbours_Å": {"H1": "O2 0.97"}, "bader_charges_e": {"H1": 0.59, "O4": -1.21}}]}, "run_times": ["r²SCAN+rVV10 relaxation in our DFT code, with the learned potential PET-MAD choosing the steps, 8 runs (108 to 118 atoms): 40 to 124 s each on 16 vCPUs (AMD EPYC, Intel Xeon).", "r²SCAN+rVV10 single point in our DFT code, with a search for lower electronic states, 8 runs (108 to 118 atoms): 88 to 302 s each on 16 vCPUs (AMD EPYC, Intel Xeon).", "search for low forms with the learned potential PET-MAD and D3(BJ), 4 runs (111 to 118 atoms): 1,483 to 2,294 s each on 16 vCPUs (AMD EPYC, Intel Xeon).", "search for low forms with the learned potential PET-MAD and D3(BJ), 3 runs (108 to 118 atoms): 1,807 to 2,414 s each on 32 vCPUs (AMD EPYC, Intel Xeon).", "rev-vdW-DF2 single point in our DFT code, with a search for lower electronic states, 3 runs (108 to 118 atoms): 42 to 89 s each on 16 vCPUs (AMD EPYC, Intel Xeon).", "RPBE single point in our DFT code, with a search for lower electronic states, 3 runs (108 to 118 atoms): 43 to 241 s each on 16 vCPUs (AMD EPYC, Intel Xeon).", "HSE06-D3(BJ) single point in our DFT code, with a search for lower electronic states, 2 runs (108 to 113 atoms): 19 s each on one H200.", "ωB97M-V single point in our DFT code, with a search for lower electronic states, 2 runs (108 to 113 atoms): 45 to 61 s each on one H200.", "HSE06-D3(BJ) single point in our DFT code, with a search for lower electronic states (118 atoms): 622 s on 16 vCPUs (AMD EPYC).", "ωB97M-V single point in our DFT code, with a search for lower electronic states (118 atoms): 2,619 s on 16 vCPUs (AMD EPYC).", "search for a molecule's low forms with the learned potential OrbMol-v2 (5 atoms): 11 s on 8 vCPUs (AMD EPYC).", "r²SCAN+rVV10 relaxation of a molecule in our DFT code, with the learned potential OrbMol-v2 choosing the steps (5 atoms): 16 s on 16 vCPUs (AMD EPYC).", "r²SCAN+rVV10 single point of a molecule in our DFT code, with a search for lower electronic states (5 atoms): 40 s on 8 vCPUs (AMD EPYC).", "rev-vdW-DF2 single point of a molecule in our DFT code, with a search for lower electronic states (5 atoms): 21 s on 8 vCPUs (AMD EPYC).", "RPBE single point of a molecule in our DFT code, with a search for lower electronic states (5 atoms): 13 s on 8 vCPUs (AMD EPYC).", "HSE06-D3(BJ) single point of a molecule in our DFT code, with a search for lower electronic states (5 atoms): 28 s on 8 vCPUs (AMD EPYC).", "ωB97M-V single point of a molecule in our DFT code, with a search for lower electronic states (5 atoms): 72 s on 8 vCPUs (AMD EPYC)."]}